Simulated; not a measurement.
{"formula": "ScTi2Zn9", "space_group": "R-3m", "property": "magnetic ground state among collinear orders", "method": {"name": "r²SCAN", "program": "dft", "known_error": "On metals with no moment on V to Ni or in an f shell in our tests, it told rightly whether a magnet has a net moment or is an antiferromagnet in 4 of 7, gave moments to 7 of 18 that have no magnetic order, and made weak magnets' moments several times too large. Its competing phases and elements may have used any of our builds. Put on one zero, their energies agreed within 0.13 meV per atom in nine of ten, but about one magnetic run in fifty ended in another state."}, "notes": ["The moments are spins alone, and a site's is that within a sphere whose radius is about 0.4 of its atom's shortest bond.", "The polarisation is averaged over about 0.1 eV.", "r²SCAN can give a metal moments that are too large, or that the real one lacks, and can choose the wrong order."], "caution": "Some of these results are doubtful; see the notes after them.", "values": {"magnetic_order": "ferromagnetic", "kind_of_order_is_decided_in_this_method": true, "net_moment_μB_per_formula_unit": 2.89, "magnetisation_T": 0.19, "site_moments_μB": {"Sc": 0.08, "Ti": 1.05}, "spin_polarisation_at_fermi_level_percent": 0, "list_of_orders": [{"order": "parallel spins", "energy_meV_per_magnetic_atom": 0}, {"order": "spins opposed in none of the Ti–Ti pairs at 3.07 Å and all at 7.24 Å", "energy_meV_per_magnetic_atom": 11.2}, {"order": "spins opposed in 1/6 of the Ti–Ti pairs at 3.07 Å and all at 7.24 Å", "energy_meV_per_magnetic_atom": 37}, {"order": "spins opposed in 1/3 of the Ti–Ti pairs at 3.07 Å and none at 7.24 Å", "energy_meV_per_magnetic_atom": 56}]}, "structure": {"cell": {"a": 5.06, "c": 24.578}, "sites": [["Sc", "3a", 0, 0, 0], ["Ti", "6c", 0, 0, 0.1473], ["Zn", "3b", 0, 0, 0.5], ["Zn", "6c", 0, 0, 0.3348], ["Zn", "18h", 0.1635, 0.8365, 0.2479]], "relaxed_in": "r²SCAN", "starting_structure": "a calculated one from the Alexandria database"}, "ground_state": {"method": "r²SCAN", "program": "dft", "energy_above_hull_meV_per_atom": 12}, "notes_on_the_results": {"notes": ["By their coarse meshes of k-points, the list's energies can be several meV off.", "This is the lowest state found from ten collinear starts. The list's distances and energies, per Ti, are from rougher runs with fewer k-points, on the structure relaxed from parallel spins. With the two compared states relaxed and with the full k-points, the best other state lies 9.5 meV per Ti higher. The list leaves out further states, from +61 up."]}}